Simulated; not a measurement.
{"formula": "Y3Ru3InGa8", "space_group": "Pm-3m", "property": "relaxed structure and formation energy", "method": {"name": "r²SCAN", "program": "dft", "known_error": "On alloys and other crystals with few anions or none in our tests, it missed measured formation enthalpies by 0.05 eV per atom and volumes by 1.5% on average. Its competing phases and elements may have used any of our builds. Put on one zero, their energies agreed within 0.13 meV per atom in nine of ten, but about one magnetic run in fifty ended in another state."}, "notes": ["A learned potential took the relaxation's first steps, and DFT finished it. No distortion of lower symmetry was looked for, except any that an order of spins or orbitals brings, so the crystal may be unstable against one.", "The hull is built from a list of measured and predicted phases of these elements, in the same method. Most of those were relaxed by a learned potential and then loosely by DFT, which in a few left the potential's cell as it was.", "In our tests the cohesive energies of 22 transition metals missed by 0.4 eV per atom on average, and a compound carries its elements' errors in proportion.", "The states at the Fermi level are averaged over about 0.1 eV.", "Our list of phases has no other structure of this formula, so none was compared."], "structure": {"cell": {"a": 6.418}, "sites": [["Y", "3c", 0, 0.5, 0.5], ["Ru", "3d", 0.5, 0, 0], ["In", "1b", 0.5, 0.5, 0.5], ["Ga", "8g", 0.2078, 0.2078, 0.2078]], "relaxed_in": "r²SCAN", "before_relaxation": {"source": "a calculated one, made by putting other elements into a structure from the Materials Project or the Crystallography Open Database and relaxing it with the learned potential PET-OMat", "space_group": "Pm-3m", "cell": {"a": 6.468}, "sites": [["Y", "3c", 0, 0.5, 0.5], ["Ru", "3d", 0.5, 0, 0], ["In", "1b", 0.5, 0.5, 0.5], ["Ga", "8g", 0.2092, 0.2092, 0.2092]]}}, "values": {"formation_energy_eV_per_atom": -0.634, "energy_above_hull_meV_per_atom": 0, "cohesive_energy_eV_per_atom": 4.39, "band_gap_eV": 0.0, "states_at_fermi_level_per_eV_per_atom": 0.34, "unenhanced_sommerfeld_coefficient_mJ_per_K2_per_mol_of_atoms": 0.8, "density_g_per_cm3": 7.8, "volume_Å3_per_atom": 17.63, "magnetic_order": "none", "dimensions_of_bonding": 3, "is_polar": false, "nearest_neighbours_Å": {"Ru–Ga": 2.66, "Y–Ga": 2.97, "Y–In": 3.21}, "neighbours": {"Y": "8 Ga at 2.97 Å, 4 Ru at 3.21 Å and 2 In at 3.21 Å", "Ru": "8 Ga at 2.66 Å and 4 Y at 3.21 Å [cuboctahedron]", "In": "6 Y at 3.21 Å and 8 Ga at 3.25 Å", "Ga": "3 Ru at 2.66 Å, 3 Ga at 2.67 Å, 3 Y at 2.97 Å and 1 In at 3.25 Å"}, "lowest_mixture_of_other_formulas": [{"formula": "Y2Ru5Ga9", "space_group": "I4/mmm", "share_of_atoms": 0.64, "formation_energy_eV_per_atom": -0.569, "structure_is_by_analogy": true}, {"formula": "YGa2", "space_group": "P6/mmm", "share_of_atoms": 0.21, "formation_energy_eV_per_atom": -0.773, "structure_is_from": "the Materials Project"}, {"formula": "Y2InGa2", "space_group": "P4/mbm", "share_of_atoms": 0.083, "formation_energy_eV_per_atom": -0.751, "structure_is_from": "OQMD"}, {"formula": "YIn3", "space_group": "Pm-3m", "share_of_atoms": 0.067, "formation_energy_eV_per_atom": -0.528, "structure_is_from": "the Materials Project"}], "energy_above_that_mixture_meV_per_atom": -10}, "notes_on_the_results": {"notes": ["The formation energy is relative to hcp Y (ferromagnetic in r²SCAN, unlike the real metal; the moments lower that metal by about 40 meV per Y atom), hcp Ru, tetragonal In and α-Ga.", "No lower state came from starting with parallel or opposed spins."]}, "run_times": {"relaxation_and_ground_state": ["The learned potential PET-MAD, first guess at the structure, which DFT may not use (15 atoms): 9 s on 4 vCPUs (Intel Xeon).", "r²SCAN single point, 7 runs (15 atoms): from 5 s (128 k-points, light settings) to 24 s (128 k-points, spin-polarised, light settings) on 4 vCPUs, summing to 1.8 min.", "r²SCAN single point, 2 runs (30 atoms, spin-polarised, light settings): 20 s (4×4×4 k-mesh) and 27 s (64 k-points) on 16 vCPUs (AMD EPYC).", "r²SCAN relaxation (15 atoms, 128 k-points, 4 steps): 16 s on 4 vCPUs (AMD EPYC).", "r²SCAN single point with band energies (15 atoms, 256 k-points, bands at 44 k-points): 11 s on 16 vCPUs (AMD EPYC).", "Together these used 24 vCPU-minutes."]}}